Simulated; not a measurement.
{"formula": "ScCo4Sb2", "space_group": "P4_2/mnm", "property": "orbital make-up of the electronic states", "method": {"name": "r²SCAN, with Löwdin's projections of the states", "program": "our DFT code", "known_error": "In our tests on 61 crystals, our DFT code and VASP agreed within 0.05 eV on a centre and 1 point on a share nine times in ten, but another choice of orbitals often changes a share by 10 to 60% of itself, and typically moves a centre by 0.1 eV, or by 0.3 for an early metal's d and 0.7 for a metal's p."}, "notes": ["Our DFT code projects the states on free atoms' orbitals, made orthogonal by Löwdin's method, and our own script averages over energy, so counts and shares are approximate.", "A shell's centre is the mean energy of the middle 80% of its filled states, over all its element's atoms, and its marks are the means around their 10% and 90% points. Its count includes its share of the bonds, so a formally empty shell has one too.", "Energies are from the Fermi level, and states are counted down to −12 eV, or −17 for Sc 3d, Sb 5s and Sb 5p. A shell may have gaps between its marks, so its centre is a mean and needn't be a level. Weight in a distant band can pull a mark far out, and the centre too.", "Densities of states are of both spins, and are converged to about 5%, except beside narrow peaks and in dips. Those at the Fermi level are averaged over about 0.1 eV, so beside a steep edge they take in its tail.", "The rest of the states lies in shells that aren't named, such as most elements' outer s, or in no orbital, as between the atoms. Most metals' empty p shells aren't projected on, so their neighbours' counts and shares take in part of that weight.", "The d shell of Sc is wide enough to take in part of the neighbours' states, so its weight in the filled states and at the Fermi level can be too high.", "These states are calculated without spin–orbit coupling, which would split Sb 5p.", "The remaining notes are on the crystal's structure and ground state.", "r²SCAN puts the magnetic metals Cr, Fe and Co too low in energy beside many of their compounds, so one that has been made can seem unstable, most of all where that element is among its competing phases.", "r²SCAN can give a metal moments that are too large, or that the real one lacks, and can choose the wrong order."], "structure": {"cell": {"a": 7.309, "c": 4.104}, "sites": [["Sc", "2a", 0, 0, 0], ["Co", "8i", 0.1299, 0.5984, 0], ["Sb", "4f", 0.2885, 0.2885, 0]], "relaxed_in": "r²SCAN", "starting_structure": "a guess, made by putting other elements into a structure that a learned potential had relaxed, and scaling its cell"}, "values": {"filled_shells": {"Sc 3d": {"electrons_per_atom": 2.0, "centre_eV": -2.28, "lower_mark_eV": -6.8, "upper_mark_eV": -0.5}, "Co 3d": {"electrons_per_atom": 7.9, "centre_eV": -2.34, "lower_mark_eV": -4.3, "upper_mark_eV": -0.7}, "Sb 5s": {"electrons_per_atom": 1.6, "centre_eV": -10.75, "lower_mark_eV": -11.7, "upper_mark_eV": -6.6}, "Sb 5p": {"electrons_per_atom": 3.9, "centre_eV": -4.29, "lower_mark_eV": -6.4, "upper_mark_eV": -1.3}}, "states_at_the_fermi_level_per_eV_per_atom": 0.5, "mean_states_per_eV_per_atom_in_ranges_from_the_fermi_level": {"−1.5 to 0 eV": 1.06, "−0.3 to 0 eV": 0.75, "0 to 0.3 eV": 0.36, "0 to 1.5 eV": 0.76}, "shares_at_the_fermi_level_percent": {"Co 3d": 78, "Sc 3d": 9, "Sb 5p": 8, "Sb 5s": 1, "the rest": 4}, "states_at_the_fermi_level_per_eV_per_atom_of_its_element": {"Sc 3d": 0.31, "Co 3d": 0.68, "Sb 5s": 0.011, "Sb 5p": 0.14}}, "ground_state": {"method": "r²SCAN", "program": "our DFT code", "energy_above_hull_meV_per_atom": 209, "magnetic_order": "ferromagnetic"}, "notes_on_the_results": {"notes": ["Within 1.5 eV of the Fermi level the density of states, per eV and atom and averaged over about 0.1 eV, is highest (1.53) at the lower end of that range. Within 1.5 eV of the Fermi level it is lowest (0.32) at +0.15 eV."]}, "run_times": {"this_property": ["Our DFT code, r²SCAN single point with density of states (14 atoms, 225 k-points, 1,296-point k-mesh for the density of states, spin-polarised): 95 s on 16 vCPUs (Intel Xeon)."]}}